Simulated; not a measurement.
{"formula": "In2P2O7", "space_group": "P2_1/c", "property": "lattice thermal conductivity", "of": {"temperature_K": 300}, "method": {"name": "the phonons' Boltzmann equation by relaxation times, with three-phonon and isotope scattering, and wave-like tunnelling between branches, on forces from r²SCAN", "program": "The DFT code and phono3py 4.13, with our own scripts for the force constants", "known_error": "In our tests near 300 K, some in PBEsol, crystals that were too anharmonic for this method or had imaginary modes came out at 0.3 to 4 times the measured value."}, "notes": ["An element's sites are numbered in the order in which the structure lists them.", "Wavevectors q are in the reciprocal axes of the conventional cell.", "The remaining notes are on the crystal's structure and ground state.", "The gap in r²SCAN is typically 20 to 30% too narrow, by our tests."], "caution": "Some of these results are doubtful; see the notes after them.", "structure": {"cell": {"a": 7.539, "b": 10.484, "c": 8.503, "beta": 106.08}, "sites": [["In", "4e", 0.1678, 0.1802, 0.0634], ["In", "4e", 0.2385, 0.5996, 0.2594], ["P", "4e", 0.1324, 0.5973, 0.8265], ["P", "4e", 0.4378, 0.6372, 0.6902], ["O", "4e", 0.0113, 0.0055, 0.221], ["O", "4e", 0.0743, 0.729, 0.7517], ["O", "4e", 0.1357, 0.5911, 0.0028], ["O", "4e", 0.3144, 0.6069, 0.5213], ["O", "4e", 0.3387, 0.5704, 0.8158], ["O", "4e", 0.3711, 0.0788, 0.77], ["O", "4e", 0.4553, 0.7211, 0.2322]], "relaxed_in": "r²SCAN", "starting_structure": "a measured one from the Crystallography Open Database"}, "values": {"conductivity_W_per_m_K": null}, "ground_state": {"method": "r²SCAN", "program": "dft", "energy_above_hull_meV_per_atom": 40, "magnetic_order": "none"}, "notes_on_the_results": {"notes": ["The conductivity isn't settled, since the fitted force constants give imaginary phonons, among them one of 17i cm⁻¹ at q = (1/12, 0, −1/4) (in the Brillouin zone of P2_1/c), with 54% of its kinetic energy on O (20% on O3 and 11% on O6), 34% on In (23% on In1 and 11% on In2) and 12% on P, so the crystal may be unstable at 0 K in this method, though the error from the fit or the k-points can be as large in a soft mode.", "With the imaginary modes simply left out, phono3py gives 0.70 W/(m K) at 300 K, as a mean over directions, with principal values from 0.59 to 0.82. That is by relaxation times and tunnelling, and without four-phonon scattering. It may be far off, and counts as no value. In our test in DFT, five real crystals with modes of up to 110i cm⁻¹ came out at 0.3 to 1.9 times their measured conductivities.", "Its harmonic spectrum, by frozen waves, leaves it unsettled whether any mode is imaginary. The lowest came out at 12i cm⁻¹ at q = (0, 0, 1/4)."]}, "run_times": {"this_property": ["Drawing of randomly displaced supercells: 7 s on 4 vCPUs (AMD EPYC).", "r²SCAN single point, 74 runs: from 10 s (132 atoms, 1 k-point) to 62 s (220 atoms, 4 k-points) on 16 vCPUs, summing to 30 min.", "r²SCAN DFPT permittivity and Born charges with their ground state (44 atoms, 20 k-points, further k-points of its own for the field's response): 43 s on 16 vCPUs (AMD EPYC).", "phono3py, harmonic phonons, after a fit of force constants to given forces (44 atoms, 125 q-points): 11 min on 16 vCPUs (AMD EPYC).", "phono3py, phonon Boltzmann transport by relaxation times with three-phonon scattering, after a fit of force constants to given forces (44 atoms, 125 q-points): 20 min on 16 vCPUs (AMD EPYC).", "Together these used 17 vCPU-hours."]}}